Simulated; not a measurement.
{"material": "amorphous Sn₆₂In₂₁Ga₁₇ oxide", "family": "amorphous oxide semiconductors", "design": {"base": "Sn", "second": "Ga", "second_percent": 17, "third": "In", "third_percent": 21, "fourth": null, "fourth_percent": 0}, "nominal_atomic_percent": {"Ga": 6.05, "In": 7.47, "O": 64.41, "Sn": 22.06}, "method": "One cell of this glass, which learned potentials quenched from the melt and DFT then relaxed. One cell's values scatter about the glass's. Springs kept the hot anions from pairing. So fast a quench leaves more disorder than a real glass has, and the composition may really crystallise or unmix. VASP then calculated the cells in r²SCAN+rVV10 at one k-point, without spin. A cell counts as relaxed if no force is over 0.15 eV/Å. A learned potential proposes how the ions follow a strain or a field, and directions in which it slides are pinned. That can leave one cell's modulus a fifth too high. The moduli are Voigt's averages, an upper bound. Neighbours are counted within 1.32 times the cation's usual distance to its three nearest anions, and their means are over the cations. The mean bond length averages each kind of bond's median. The formation energy is from the elements' crystals and molecules, whose runs had their own cutoff and k-meshes, with no correction. The electrons' responses are plain r²SCAN's. ε∞ is from our DFT code, by perturbation theory on a 3×3×3 mesh, with the cells as VASP had relaxed them. The ions' part of κ is VASP's, with Born charges from a finite field at one k-point. The spectrum is VASP's, of independent electrons on a 3×3×3 mesh, with the empty bands raised by HSE06's shift. Tauc's line is fitted where α is 30,000 to 200,000 per cm, and no gap is given where it ends well below the cells' lowest transitions. The index is at 633 nm, from our DFT code's ε∞, with that spectrum's dispersion.", "check_against_measurements": {"summary": "Against measurements on dense films and bulk glasses of oxides and oxynitrides, this method's mean error, and its root-mean-square error in a change, were: density 1% low and 5% (45 cases); Young's modulus 18% low and 21% (29 cases); index 1% high and 3% (34 cases); dielectric constant κ 3% low and 37% (76 cases); Tauc gap 13% low and 23% (31 cases, and 1 with no value). Over amorphous materials of all sorts, they were 1% high and 2% for 50 bond lengths, and 1% high and 13% for 53 coordination numbers. No formation energy or thermal conductivity was compared. Those cases had ε∞ from VASP's finite field at one k-point, so the index and κ with our DFT code's ε∞ haven't been compared with measurements.", "properties": {"density": {"bar": "met", "least_change_taken_as_resolved": "12%"}, "Young's modulus": {"bar": "missed, with an error in a change of 21% (23% among films), against a bar of 11% and 64% for predicting no change", "least_change_taken_as_resolved": "26%"}, "refractive index": {"bar": "missed, with an error in a change of 4.1% among films, against a bar of 3.5% and 19% for predicting no change", "least_change_taken_as_resolved": "7%"}, "dielectric constant κ": {"bar": "missed, with an error in a change of 37% (45% among films), against a bar of 15% and 90% for predicting no change", "least_change_taken_as_resolved": "57%"}, "mean bond length": {"bar": "missed, with an error in a change of 2.7% among films, against a bar of 2% and 22% for predicting no change", "least_change_taken_as_resolved": "4%"}, "mean coordination number": {"bar": "missed, with an error in a change of 13% (15% among films), against a bar of 10% and 69% for predicting no change", "least_change_taken_as_resolved": "17%"}}}, "atoms_in_the_cell": {"Ga": 7, "In": 7, "O": 67, "Sn": 23}, "density_g_per_cm3": 6.54, "mean_coordination": 5.703, "mean_bond_length_angstrom": 2.061, "formation_energy_ev_per_atom": -1.789, "static_dielectric_constant": 15.729, "refractive_index": 2.132, "electronic_dielectric_constant": 4.316, "hse06_gap_between_levels_at_gamma_ev": 2.402, "failures": ["It gave no elastic constants. They came out unstable, which this method's noise can cause."], "structure_from_the_learned_potential": {"cubic_cell_side_angstrom": 10.908, "positions_angstrom": {"Ga": [[4.28, 7.496, 1.368], [6.069, 4.08, 4.51], [0.238, 1.105, 10.43], [5.388, 0.281, 8.444], [2.454, 6.988, 4.418], [4.935, 5.316, 8.877], [4.665, 8.818, 4.202]], "In": [[0.188, 10.04, 7.914], [8.092, 1.85, 10.441], [0.141, 3.202, 1.94], [3.305, 4.46, 2.08], [9.46, 4.181, 4.553], [6.128, 0.859, 4.467], [1.281, 9.352, 2.5]], "O": [[9.86, 2.319, 3.507], [2.05, 2.963, 3.125], [9.628, 1.418, 6.154], [0.872, 10.23, 10.036], [2.835, 10.251, 1.299], [8.811, 3.855, 6.533], [7.458, 5.25, 4.83], [3.092, 5.064, 9.337], [5.723, 9.506, 7.763], [6.787, 0.964, 0.901], [1.038, 1.403, 1.239], [9.959, 2.985, 0.13], [1.195, 6.894, 8.564], [5.683, 9.542, 2.39], [3.589, 2.169, 5.093], [8.325, 8.213, 1.108], [2.472, 5.346, 3.702], [9.248, 5.892, 8.342], [0.876, 8.613, 6.464], [10.609, 9.963, 3.822], [7.827, 10.601, 3.546], [7.213, 0.29, 6.163], [9.47, 0.357, 0.187], [3.542, 8.004, 5.516], [9.162, 9.42, 5.963], [2.246, 10.85, 3.826], [6.94, 2.574, 3.567], [6.137, 7.064, 2.118], [10.35, 1.208, 8.609], [3.524, 7.956, 2.995], [6.668, 3.554, 0.414], [10.711, 6.02, 10.876], [4.742, 8.562, 10.775], [4.441, 4.473, 5.433], [8.445, 5.499, 0.708], [6.04, 4.829, 7.483], [1.748, 1.907, 9.412], [7.004, 1.119, 8.7], [6.338, 2.62, 6.038], [9.561, 8.984, 8.817], [0.454, 3.808, 5.812], [1.927, 6.068, 6.173], [4.315, 5.74, 0.765], [4.73, 1.127, 2.79], [2.453, 7.726, 0.335], [10.336, 5.031, 2.798], [3.839, 2.594, 0.933], [0.905, 7.635, 3.689], [4.458, 0.111, 10.088], [7.123, 9.45, 10.14], [9.857, 6.323, 5.801], [9.032, 7.528, 3.513], [1.294, 0.612, 6.681], [10.815, 8.463, 1.148], [4.769, 3.27, 9.017], [4.375, 7.075, 8.311], [6.294, 6.171, 9.915], [0.288, 4.15, 8.615], [8.283, 3.29, 8.97], [2.746, 9.423, 8.291], [5.357, 4.338, 2.706], [4.675, 10.396, 5.126], [2.562, 3.38, 7.143], [1.803, 4.327, 0.552], [4.186, 1.063, 7.346], [6.435, 8.38, 4.715], [7.211, 7.479, 7.41]], "Sn": [[7.791, 5.594, 6.871], [1.719, 6.112, 10.358], [6.439, 5.476, 0.954], [5.775, 10.23, 0.53], [2.997, 0.394, 5.706], [9.411, 9.324, 10.714], [2.668, 7.684, 7.32], [10.382, 8.192, 4.995], [9.796, 6.721, 1.735], [2.782, 9.614, 10.276], [9.488, 4.628, 9.914], [4.612, 3.058, 6.966], [0.74, 2.399, 7.567], [2.417, 3.895, 5.106], [7.423, 8.598, 2.911], [5.846, 2.485, 1.846], [3.043, 3.181, 10.064], [6.059, 8.015, 9.099], [8.022, 2.073, 7.205], [0.176, 5.631, 7.236], [2.768, 1.189, 2.305], [9.449, 0.532, 4.394], [7.238, 9.231, 6.397]]}}, "structure_relaxed_by_dft": {"cubic_cell_side_angstrom": 10.896, "positions_angstrom": {"Ga": [[4.258, 7.487, 1.357], [6.076, 4.074, 4.513], [0.219, 1.108, 10.412], [5.383, 0.285, 8.446], [2.453, 6.978, 4.416], [4.934, 5.302, 8.886], [4.666, 8.817, 4.179]], "In": [[0.089, 10.046, 7.839], [8.07, 1.86, 10.435], [0.157, 3.212, 1.918], [3.304, 4.449, 2.073], [9.466, 4.187, 4.549], [6.131, 0.858, 4.476], [1.305, 9.32, 2.489]], "O": [[9.862, 2.337, 3.475], [2.044, 2.954, 3.123], [9.626, 1.401, 6.108], [0.853, 10.221, 9.96], [2.838, 10.247, 1.279], [8.817, 3.838, 6.524], [7.461, 5.254, 4.827], [3.074, 5.054, 9.319], [5.724, 9.493, 7.771], [6.779, 0.957, 0.912], [1.036, 1.389, 1.236], [9.961, 2.97, 0.115], [1.197, 6.917, 8.559], [5.664, 9.531, 2.41], [3.566, 2.148, 5.079], [8.305, 8.185, 1.112], [2.497, 5.334, 3.702], [9.239, 5.9, 8.335], [0.891, 8.618, 6.446], [10.602, 9.945, 3.806], [7.823, 10.584, 3.535], [7.209, 0.28, 6.177], [9.446, 0.353, 0.182], [3.552, 8.0, 5.509], [9.173, 9.381, 6.006], [2.252, 10.813, 3.826], [6.952, 2.569, 3.559], [6.11, 7.057, 2.131], [10.283, 1.241, 8.571], [3.49, 7.967, 2.978], [6.658, 3.55, 0.41], [10.693, 6.017, 10.862], [4.726, 8.559, 10.759], [4.44, 4.455, 5.431], [8.437, 5.479, 0.74], [6.039, 4.807, 7.483], [1.721, 1.903, 9.394], [7.011, 1.112, 8.703], [6.347, 2.611, 6.036], [9.492, 8.984, 8.794], [0.465, 3.796, 5.801], [1.937, 6.058, 6.175], [4.309, 5.724, 0.747], [4.729, 1.118, 2.788], [2.436, 7.729, 0.326], [10.344, 5.034, 2.796], [3.837, 2.586, 0.927], [0.894, 7.604, 3.672], [4.438, 0.138, 10.087], [7.103, 9.445, 10.157], [9.86, 6.309, 5.788], [9.019, 7.511, 3.517], [1.283, 0.617, 6.679], [10.796, 8.462, 1.143], [4.765, 3.256, 9.026], [4.375, 7.056, 8.307], [6.297, 6.167, 9.924], [0.295, 4.16, 8.609], [8.251, 3.311, 8.963], [2.828, 9.424, 8.263], [5.359, 4.334, 2.704], [4.675, 10.388, 5.129], [2.565, 3.371, 7.145], [1.787, 4.32, 0.555], [4.187, 1.072, 7.338], [6.441, 8.376, 4.721], [7.2, 7.454, 7.415]], "Sn": [[7.786, 5.574, 6.871], [1.712, 6.109, 10.344], [6.432, 5.47, 0.97], [5.738, 10.228, 0.547], [2.993, 0.374, 5.721], [9.375, 9.307, 10.698], [2.683, 7.687, 7.311], [10.374, 8.179, 4.986], [9.795, 6.716, 1.74], [2.759, 9.621, 10.239], [9.469, 4.626, 9.903], [4.621, 3.058, 6.971], [0.729, 2.411, 7.543], [2.425, 3.883, 5.104], [7.412, 8.577, 2.911], [5.84, 2.481, 1.847], [3.026, 3.17, 10.052], [6.046, 8.005, 9.102], [8.04, 2.053, 7.205], [0.186, 5.646, 7.239], [2.761, 1.182, 2.314], [9.457, 0.554, 4.332], [7.24, 9.21, 6.412]]}}, "run_times": ["r²SCAN response to a field in our DFT code, 4 runs (101 to 104 atoms): 28 to 35 s each on one H100."]}